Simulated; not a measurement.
{"formula": "InAlSb2", "space_group": "R3m", "property": "surface energy and band edges", "of": {"face": "(1 1 -2 0)", "termination": "InAlSb2, with InAlSb2 at 2.24 Å beneath it as cut"}, "method": {"name": "r²SCAN+rVV10 on a slab, with HSE06 for the band edges that are marked so", "program": "dft", "known_error": "In our tests on ten faces, ionisation energies were on average 0.4 eV off in HSE06 and 0.8 in r²SCAN, and up to 1.1 and 1.7 too low (MgO), and seven faces' affinities 0.3 and 0.4 eV off on average, and up to 0.9 and 1.2; the surface energy is untested."}, "notes": ["The band edges are the crystal's own, and leave out the face's states in the gap.", "The cut breaks 3.5 Al–Sb (2.71 Å) and 3.5 In–Sb (2.78 Å) bonds per nm², for the two new faces together.", "The slab is bare and stoichiometric. A learned potential (PET-OMat) chose its cut and starting positions, from which r²SCAN+rVV10 relaxed it, with its middle held. A reconstruction may have been missed.", "The remaining notes are on the crystal's structure and ground state.", "Without spin–orbit coupling, a narrow gap in r²SCAN+rVV10 of a compound of Sb, Te, Hg or Tl can be too wide as well as too narrow.", "With spin–orbit coupling a gap in r²SCAN+rVV10 is usually too narrow, so it needn't be nearer the real one than the gap without."], "values": {"surface_energy_J_per_m2": 0.62, "ionisation_energy_eV": 4.76, "electron_affinity_eV": 3.83, "ionisation_energy_hse06_eV": 4.88, "electron_affinity_hse06_eV": 3.71, "gap_at_face_eV": 0.75, "empty_surface_states_below_conduction_bottom_eV": 0.18, "tensile_surface_stress_averaged_over_directions_N_per_m": 0.6, "outer_atoms_move_out_from_slab_middle_A": {"In": -0.45, "Al": -0.62, "Sb": {"least": 0.1, "greatest": 0.46}}}, "structure": {"cell": {"a": 4.48, "c": 21.959}, "sites": [["In", "3a", 0, 0, 0], ["Al", "3a", 0, 0, 0.4989], ["Sb", "3a", 0, 0, 0.1285], ["Sb", "3a", 0, 0, 0.6199]], "relaxed_in": "r²SCAN+rVV10", "starting_structure": "a calculated one from the Alexandria database", "slab": {"atoms": 40, "thickness_A": 22.4, "surface_cell": {"a": 7.76, "b": 7.76, "gamma": 109.5}}}, "ground_state": {"method": "r²SCAN+rVV10", "program": "dft", "energy_above_hull_meV_per_atom": 15, "magnetic_order": "none"}, "notes_on_the_results": {"notes": ["The values leave out spin–orbit coupling, which takes the crystal's gap from 0.93 to 0.71 eV, and can move both band edges.", "The remaining notes are on the crystal's structure and ground state.", "The crystal lies 15 meV per atom above another structure of this formula, one from Alexandria in space group I-42d."]}, "run_times": {"this_property": ["The learned potential PET-OMat, first guess at the structure, which DFT may not use (4 atoms): 5 s on 4 vCPUs (AMD EPYC).", "The learned potential PET-OMat, screening and relaxations of candidate slabs, 5 runs (at most 128 atoms): from 26 s (1 face) to 2.4 min (12 faces) on 16 vCPUs, summing to 5.2 min.", "r²SCAN+rVV10 relaxation in a fixed cell, 4 runs (cell with vacuum): from 35 s (28 atoms, 9 k-points, 4 steps) to 59 s (40 atoms, 10 k-points, 6 steps) on 16 vCPUs (AMD EPYC), summing to 3.0 min.", "r²SCAN+rVV10 single point, 20 runs: from 18 s (28 atoms, 8 k-points, cell with vacuum) to 3.5 min (48 atoms, 49 k-points, cell with vacuum) on 16 vCPUs (AMD EPYC), summing to 19 min.", "r²SCAN+rVV10 single point, 7 runs: from 13 s (4 atoms, 256 k-points) to 75 s (4 atoms, 1,547 k-points) on 4 vCPUs (AMD EPYC), summing to 3.3 min.", "r²SCAN+rVV10 single point with band energies, 2 runs (40 atoms, cell with vacuum): 82 s (16 k-points, bands at 20 k-points) and 83 s (21 k-points, bands at 21 k-points) on 16 vCPUs (AMD EPYC).", "r²SCAN+rVV10 single point with band energies, 2 runs (4 atoms, bands at 1 k-point): 7 s (108 k-points) and 9 s (196 k-points) on 4 vCPUs (AMD EPYC).", "HSE06 single point (4 atoms, 108 k-points): 9 s on 16 vCPUs (AMD EPYC).", "HSE06 single point, 2 runs (28 atoms, cell with vacuum): 11 min (9 k-points) and 14 min (8 k-points) on 16 vCPUs (AMD EPYC).", "Together these used 15 vCPU-hours.", "These runs were for 7 cuts of its faces together."]}}